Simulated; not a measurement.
{"formula": "TiIrAs", "space_group": "F-43m", "property": "phonon spectrum", "method": {"name": "harmonic phonons by finite displacements in r²SCAN", "program": "The DFT code for the forces and phonopy 4.13 for the interpolation, with our own scripts for the force constants and sums", "known_error": "In our tests of r²SCAN on insulators without moments, the highest optical frequency at Γ, without any longitudinal shift, was typically 1.3% from the measured one (91 crystals) and the entropy at 298 K 1.2% (62), with nine in ten within about 6 and 4%, but one soft polar mode was 30% too low."}, "notes": ["The force constants are from frozen waves at 8 distinct wavevectors, on a superlattice that is at least 16 Å across.", "The LO–TO splitting is from Born charges and ε∞ found by perturbation theory with r²SCAN.", "The optical frequencies at Γ are without the shift of the longitudinal modes.", "The sums over the modes are given whether or not the crystal survives to each temperature, and leave out anharmonicity and thermal expansion.", "An instability between the calculated wavevectors could be missed, as could a weak one to a uniform strain.", "The Debye temperature is that of a Debye spectrum with the same mean frequency, and can lie far from the usual one, which rests on the sound waves.", "The dispersion's lines are in the reciprocal axes of the conventional cell, and run from Γ up to the wave that doubles the primitive cell. A point with * is interpolated, which is least sure for the lowest branches, and can make a real mode imaginary. At ζ = 0 the longitudinal modes have their shift for that direction.", "The values leave out spin–orbit coupling.", "The remaining notes are on the crystal's structure and ground state.", "The gap in r²SCAN is typically 20 to 30% too narrow, by our tests.", "With spin–orbit coupling a gap in r²SCAN is usually too narrow, so it needn't be nearer the real one than the gap without."], "structure": {"cell": {"a": 5.901}, "sites": [["Ti", "4a", 0, 0, 0], ["Ir", "4c", 0.25, 0.25, 0.25], ["As", "4b", 0.5, 0.5, 0.5]], "relaxed_in": "r²SCAN", "starting_structure": "a calculated one from the Open Quantum Materials Database"}, "values": {"has_imaginary_modes": false, "highest_frequency_cm-1": 315, "optical_frequencies_at_gamma_cm-1": [201, 201, 201, 257, 257, 257], "highest_longitudinal_frequency_at_gamma_cm-1": 290, "frequencies_at_zone_boundary_cm-1": {"L": [94, 94, 159, 203, 203, 219, 260, 260, 313], "X": [115, 115, 171, 172, 190, 190, 288, 288, 308]}, "dispersion_cm-1": {"(ζ, 0, 0)": {"ζ = 0": [0, 0, 0, 201, 201, 213, 257, 257, 290], "ζ = 1/4*": [39, 39, 69, 201, 201, 209, 263, 263, 292], "ζ = 1/2": [76, 76, 124, 196, 199, 199, 274, 274, 298], "ζ = 3/4*": [104, 104, 159, 180, 193, 193, 283, 283, 305], "ζ = 1": [115, 115, 171, 172, 190, 190, 288, 288, 308]}, "(ζ, ζ, 0)": {"ζ = 0": [0, 0, 0, 201, 201, 213, 257, 257, 290], "ζ = 1/4*": [45, 56, 97, 200, 202, 211, 255, 268, 301], "ζ = 1/2": [86, 111, 139, 191, 204, 211, 257, 283, 311], "ζ = 3/4*": [109, 126, 154, 174, 196, 205, 274, 285, 314], "ζ = 1": [115, 115, 171, 172, 190, 190, 288, 288, 308]}, "(ζ, ζ, ζ)": {"ζ = 0": [0, 0, 0, 201, 201, 213, 257, 257, 290], "ζ = 1/8*": [30, 30, 64, 201, 201, 213, 258, 258, 296], "ζ = 1/4": [60, 60, 116, 202, 202, 214, 259, 259, 307], "ζ = 3/8*": [84, 84, 148, 203, 203, 217, 260, 260, 312], "ζ = 1/2": [94, 94, 159, 203, 203, 219, 260, 260, 313]}}, "density_of_states": {"bin_width_cm-1": 20, "percent_of_modes": [0, 0, 1, 3, 7, 9, 5, 8, 4, 12, 17, 0, 3, 14, 7, 10]}, "mean_frequency_cm-1": 198, "mean_frequency_by_element_cm-1": {"Ti": 265, "Ir": 133, "As": 196}, "debye_temperature_of_the_mean_frequency_K": 380, "widest_gap_cm-1": 35, "branch_groups": [{"branches": 6, "range_cm-1": [0, 219], "kinetic_energy_percent": {"Ir": 47, "As": 45}}, {"branches": 3, "range_cm-1": [254, 315], "kinetic_energy_percent": {"Ti": 85}}], "zero_point_energy_meV_per_atom": 36.9, "vibrational_free_energy_meV_per_atom": {"50 K": 37, "100 K": 34, "200 K": 19, "298 K": -7, "600 K": -127, "1000 K": -346}, "vibrational_entropy_J_per_K_mol_atoms": {"50 K": 2.1, "100 K": 8.3, "200 K": 20.5, "298 K": 29.3, "600 K": 45.9, "1000 K": 58.5}, "isochoric_heat_capacity_J_per_K_mol_atoms": {"50 K": 5.0, "100 K": 13.5, "200 K": 20.8, "298 K": 22.9, "600 K": 24.4, "1000 K": 24.8}, "isochoric_specific_heat_at_298_K_J_per_g_K": 0.218, "mean_on_site_force_constant_N_per_m": {"Ti": 206, "Ir": 232, "As": 179}, "rms_displacement_along_one_axis_at_298_K_Å": {"Ti": 0.062, "Ir": 0.06, "As": 0.064}, "rms_displacement_along_one_axis_at_0_K_Å": {"Ti": 0.038, "Ir": 0.028, "As": 0.036}}, "ground_state": {"method": "r²SCAN", "program": "dft", "energy_above_hull_meV_per_atom": 0, "magnetic_order": "none"}, "notes_on_the_results": {"notes": ["The zone's boundary is listed only where a wave doubles the cell. The softest mode there has 81% of its kinetic energy on Ir and 13% on As, and moves the atoms mostly across the wavevector. Ir moves furthest."]}, "run_times": {"this_property": ["r²SCAN single point, 8 runs: from 6 s (3 atoms, 8×8×8 k-mesh) to 30 s (6 atoms, 256 k-points) on 4 vCPUs (AMD EPYC), summing to 2.6 min.", "r²SCAN single point, 16 runs (12 atoms, 128 k-points): 12 to 18 s each on 16 vCPUs (AMD EPYC), summing to 3.9 min.", "r²SCAN DFPT permittivity and Born charges with their ground state (3 atoms, 432 k-points, further k-points of its own for the field's response): 12 s on 4 vCPUs (AMD EPYC).", "phonopy, phonon spectrum and thermal properties from given force constants (3 atoms): 2 s on 4 vCPUs (AMD EPYC).", "phonopy, phonon density of states from given force constants (3 atoms): 2 s on 4 vCPUs (AMD EPYC).", "phonopy, phonon dispersion from given force constants (3 atoms): 2 s on 4 vCPUs (AMD EPYC).", "Together these used 74 vCPU-minutes."]}}